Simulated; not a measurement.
{"formula": "Zn2CoWO6", "space_group": "R3", "property": "magnetic ground state among collinear orders", "method": {"name": "r²SCAN+U (U = 2.3 eV on Co and 3 eV on W)", "program": "dft", "known_error": "On oxides and halides with a U in our tests, it told rightly whether a magnet has a net moment or is an antiferromagnet in 158 of 184, missed measured ordered moments by 0.3 μB on average, and gave an order to 10 of 11 that really have none. Its competing phases and elements may have used any of our builds. Put on one zero, their energies agreed within 0.13 meV per atom in nine of ten, but about one magnetic run in fifty ended in another state."}, "notes": ["The moments are spins alone, and a site's is that within a sphere whose radius is about 0.4 of its atom's shortest bond.", "A label such as O2 counts that element's sites, in the structure's order.", "The values with spin–orbit coupling rest on a further run, with no atom moved and the spins started along c. All the others leave it out.", "In our tests on oxides, the gap in r²SCAN with a U missed measured ones by 0.5 eV on average, and was about as often too wide as too narrow."], "caution": "Some of these results are doubtful; see the notes after them.", "values": {"magnetic_order": "antiferromagnetic", "kind_of_order_is_decided_in_this_method": true, "net_moment_μB_per_formula_unit": 0.0, "site_moments_μB": {"Co": [2.6, -2.6], "O2": [0.03, -0.03]}, "with_spin_orbit": {"sizes_of_spin_moments_μB": {"Co": 2.6}}, "without_it_on_the_same_k_points": {"sizes_of_spin_moments_μB": {"Co": 2.6}}, "list_of_orders": [{"order": "the ground state's order (spins opposed in none of the Co–Co pairs at 5.18 Å and all at 5.50 Å)", "energy_meV_per_magnetic_atom": -3.7}, {"order": "spins opposed in 2/3 of the Co–Co pairs at 5.18 Å and 1/3 at 5.50 Å", "energy_meV_per_magnetic_atom": -2.8}, {"order": "spins opposed in 2/3 of the Co–Co pairs at 5.18 Å and 2/3 at 5.50 Å", "energy_meV_per_magnetic_atom": -1.2}, {"order": "parallel spins", "energy_meV_per_magnetic_atom": 0}]}, "structure": {"cell": {"a": 5.184, "c": 13.841}, "sites": [["Zn", "3a", 0, 0, 0], ["Zn", "3a", 0, 0, 0.4615], ["Co", "3a", 0, 0, 0.7103], ["W", "3a", 0, 0, 0.2124], ["O", "9b", 0.0147, 0.645, 0.9471], ["O", "9b", 0.0494, 0.3676, 0.7831]], "relaxed_in": "r²SCAN+U (U = 2.3 eV on Co and 3 eV on W)", "starting_structure": "a calculated one from the Materials Project"}, "ground_state": {"method": "r²SCAN+U", "program": "dft", "energy_above_hull_meV_per_atom": 57}, "notes_on_the_results": {"notes": ["By their coarse meshes of k-points, the list's energies can be several meV off.", "The crystal's relaxation began in space group P1 with 10 atoms in the primitive cell, and ended within 0.03 Å of the higher symmetry of space group R3.", "Spins are parallel out to 5.18 Å, and opposed in all of the Co–Co pairs at 5.50 Å and in all at 7.56 Å. The spins form alternating (001) layers, 4.6 Å apart.", "This is the lowest state found from five collinear starts. The list's distances and energies, per Co, are from rougher runs with fewer k-points, on the structure relaxed from parallel spins. With the two compared states relaxed and with the full k-points, this state lies 3.7 meV per Co below parallel spins. The list leaves out the state without moments, which lies at +2309.", "The electrons with a U may settle in several states, and this is the lowest that a search found in this cell."]}}